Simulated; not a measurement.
{"series": "Dopants on 1.56% of the Cd sites of CdTe (2.3×10²⁰ cm⁻³)", "what_changes": "the dopant", "about": "These values are gathered from the members' own records, and the series may have further members that aren't given here. A pair of members is compared in the methods that have both. The methods disagree on it if two put it in opposite orders, each by more than any stated margin, and it's otherwise too close to tell if one is within that margin. Signs are counted likewise. A percentage is null where the mean size is within the margin. Agreement between methods doesn't show that they're right.", "quantities": [{"quantity": "free electrons for each dopant, with holes negative", "methods_and_checks": ["Plane-wave PAW calculations in VASP 6.6.1 (our patched build) of ordered supercells with the undoped lattice, on r²SCAN's structures (with rVV10 in a layered host), with no spin–orbit coupling. Our own script unfolds their bands onto the host's."], "members": [{"member": "Li", "r²SCAN": -1.0, "TASK": -1.0, "LAK": -1.0}, {"member": "Na", "r²SCAN": -1.0, "TASK": -1.0, "LAK": -1.0}, {"member": "Al", "r²SCAN": 1.0, "TASK": 1.0, "LAK": 1.0}, {"member": "Cu", "note": "In TASK it has a moment. In r²SCAN, TASK and LAK its carriers are neither clearly free nor clearly bound. In r²SCAN, TASK and LAK a band edge isn't well defined."}, {"member": "In", "note": "In TASK it has a moment. In TASK and LAK its carriers are neither clearly free nor clearly bound. In TASK a band edge isn't well defined.", "r²SCAN": 1.0}], "agreement": {"margin": 0.15, "all methods": {"on_each_member's_sign": {"agree": 3, "disagree": 0}, "on_each_pair's_order": {"agree": 2, "disagree": 0, "too_close_to_tell": 1}}, "TASK against r²SCAN": {"on_each_member's_sign": {"agree": 3, "disagree": 0}, "on_each_pair's_order": {"agree": 2, "disagree": 0, "too_close_to_tell": 1}, "mean_difference": 0.0, "mean_absolute_difference_as_percent_of_the_mean_size": 0.0, "mean_absolute_difference_in_changes_between_members_as_percent_of_their_mean_size": 0.0}, "LAK against r²SCAN": {"on_each_member's_sign": {"agree": 3, "disagree": 0}, "on_each_pair's_order": {"agree": 2, "disagree": 0, "too_close_to_tell": 1}, "mean_difference": 0.0, "mean_absolute_difference_as_percent_of_the_mean_size": 0.0, "mean_absolute_difference_in_changes_between_members_as_percent_of_their_mean_size": 0.0}}}, {"quantity": "the change in the gap between the host's band edges, at the undoped lattice, in eV", "methods_and_checks": ["Plane-wave PAW calculations in VASP 6.6.1 (our patched build) of ordered supercells with the undoped lattice, on r²SCAN's structures (with rVV10 in a layered host), with no spin–orbit coupling. Our own script unfolds their bands onto the host's. None of these functionals has the carriers' dynamical screening, which narrows a real doped crystal's gap, and only the hybrid has part of their exchange. The gap's narrowing by carriers missed our check: for Si in β-Ga₂O₃ and Zn in GaAs, HSE06 gave only about 12% of that inferred from measurements, and the meta-GGAs about 5%. For 11 isovalent dopants in tetrahedral hosts and In₂O₃, HSE06's change of gap, with the lattice free, always had the measured sign, and a median error of 0.02 eV, or 18% (15 to 34% in the meta-GGAs). It missed our check on the differences between one host's dopants. The array's shape matters. For 147 dopants in two shapes of cell, scaled to one concentration, r²SCAN's change of gap differed by a median of 0.012 eV (28% of it), and for one in ten by over 0.04 eV, or more than its own size. The edges are the host's own, at Γ and at Γ, and each is the mean of any states that the dopant splits, at one k-point of the cell. Its own states, a split-off one or another valley may lie further into the gap."], "members": [{"member": "Li", "r²SCAN": 0.026, "TASK": 0.026, "LAK": 0.022}, {"member": "Na", "r²SCAN": 0.016, "TASK": 0.017, "LAK": 0.013}, {"member": "Al", "r²SCAN": -0.022, "TASK": -0.028, "LAK": -0.025}, {"member": "Cu", "note": "In TASK it has a moment. In r²SCAN, TASK and LAK its carriers are neither clearly free nor clearly bound. In r²SCAN, TASK and LAK a band edge isn't well defined."}, {"member": "In", "note": "In TASK it has a moment. In TASK and LAK its carriers are neither clearly free nor clearly bound. In TASK a band edge isn't well defined.", "r²SCAN": -0.064, "LAK": -0.064}], "agreement": {"margin": 0.01, "all methods": {"on_each_member's_sign": {"agree": 4, "disagree": 0}, "on_each_pair's_order": {"agree": 5, "disagree": 0, "too_close_to_tell": 1}}, "LAK against r²SCAN": {"on_each_member's_sign": {"agree": 4, "disagree": 0}, "on_each_pair's_order": {"agree": 5, "disagree": 0, "too_close_to_tell": 1}, "mean_difference": -0.0025, "mean_absolute_difference_as_percent_of_the_mean_size": 7.8, "mean_absolute_difference_in_changes_between_members_as_percent_of_their_mean_size": 3.9}, "TASK against r²SCAN": {"on_each_member's_sign": {"agree": 3, "disagree": 0}, "on_each_pair's_order": {"agree": 2, "disagree": 0, "too_close_to_tell": 1}, "mean_difference": -0.00167, "mean_absolute_difference_as_percent_of_the_mean_size": 10.9, "mean_absolute_difference_in_changes_between_members_as_percent_of_their_mean_size": 14.6}}}, {"quantity": "the change in the gap once the lattice is free, in eV", "methods_and_checks": ["Plane-wave PAW calculations in VASP 6.6.1 (our patched build) of ordered supercells with the undoped lattice, on r²SCAN's structures (with rVV10 in a layered host), with no spin–orbit coupling. Our own script unfolds their bands onto the host's. None of these functionals has the carriers' dynamical screening, which narrows a real doped crystal's gap, and only the hybrid has part of their exchange. The gap's narrowing by carriers missed our check: for Si in β-Ga₂O₃ and Zn in GaAs, HSE06 gave only about 12% of that inferred from measurements, and the meta-GGAs about 5%. For 11 isovalent dopants in tetrahedral hosts and In₂O₃, HSE06's change of gap, with the lattice free, always had the measured sign, and a median error of 0.02 eV, or 18% (15 to 34% in the meta-GGAs). It missed our check on the differences between one host's dopants. The array's shape matters. For 147 dopants in two shapes of cell, scaled to one concentration, r²SCAN's change of gap differed by a median of 0.012 eV (28% of it), and for one in ten by over 0.04 eV, or more than its own size. The edges are the host's own, at Γ and at Γ, and each is the mean of any states that the dopant splits, at one k-point of the cell. Its own states, a split-off one or another valley may lie further into the gap. To that is added the undoped host's change of gap, in r²SCAN, under the strain that would free the doped cell."], "members": [{"member": "Li", "r²SCAN": 0.036, "TASK": 0.035, "LAK": 0.032}, {"member": "Na", "r²SCAN": 0.012, "TASK": 0.013, "LAK": 0.009}, {"member": "Al", "r²SCAN": -0.026, "TASK": -0.031, "LAK": -0.028}, {"member": "Cu", "note": "In TASK it has a moment. In r²SCAN, TASK and LAK its carriers are neither clearly free nor clearly bound. In r²SCAN, TASK and LAK a band edge isn't well defined."}, {"member": "In", "note": "In TASK it has a moment. In TASK and LAK its carriers are neither clearly free nor clearly bound. In TASK a band edge isn't well defined.", "r²SCAN": -0.075, "LAK": -0.075}], "agreement": {"margin": 0.01, "all methods": {"on_each_member's_sign": {"agree": 3, "disagree": 0, "too_close_to_tell": 1}, "on_each_pair's_order": {"agree": 6, "disagree": 0}}, "LAK against r²SCAN": {"on_each_member's_sign": {"agree": 3, "disagree": 0, "too_close_to_tell": 1}, "on_each_pair's_order": {"agree": 6, "disagree": 0}, "mean_difference": -0.00225, "mean_absolute_difference_as_percent_of_the_mean_size": 6.0, "mean_absolute_difference_in_changes_between_members_as_percent_of_their_mean_size": 3.5}, "TASK against r²SCAN": {"on_each_member's_sign": {"agree": 3, "disagree": 0}, "on_each_pair's_order": {"agree": 3, "disagree": 0}, "mean_difference": -0.00167, "mean_absolute_difference_as_percent_of_the_mean_size": 9.5, "mean_absolute_difference_in_changes_between_members_as_percent_of_their_mean_size": 9.7}}}, {"quantity": "the Fermi level's depth into the valence band, in eV", "methods_and_checks": ["Plane-wave PAW calculations in VASP 6.6.1 (our patched build) of ordered supercells with the undoped lattice, on r²SCAN's structures (with rVV10 in a layered host), with no spin–orbit coupling. Our own script unfolds their bands onto the host's. The rise of the absorption edge, or of the Fermi level over the valence edge, missed our check: for 10 donors in oxides and GaN, HSE06's was always above the measured one, by a median of 0.24 eV, or 82%, and the meta-GGAs' by 0.23 to 0.29 eV. It had the right order in 39 of the 41 pairs of one lab's samples that differ by over 0.05 eV. Between two shapes of cell, for 120 donors and acceptors in r²SCAN, the dopant's effect on the Fermi level differed by a median of 0.006 eV (2% of its depth), and for one in ten by over 0.04 eV (9%). Its effect on the mass differed by under 4% of the mass for nine in ten."], "members": [{"member": "Li", "r²SCAN": 0.079, "TASK": 0.079, "LAK": 0.078}, {"member": "Na", "r²SCAN": 0.076, "TASK": 0.077, "LAK": 0.076}], "agreement": {"margin": 0.03, "all methods": {"on_each_member's_sign": {"agree": 2, "disagree": 0}, "on_each_pair's_order": {"agree": 0, "disagree": 0, "too_close_to_tell": 1}}, "TASK against r²SCAN": {"on_each_member's_sign": {"agree": 2, "disagree": 0}, "on_each_pair's_order": {"agree": 0, "disagree": 0, "too_close_to_tell": 1}, "mean_difference": 0.0005, "mean_absolute_difference_as_percent_of_the_mean_size": 0.6, "mean_absolute_difference_in_changes_between_members_as_percent_of_their_mean_size": null}, "LAK against r²SCAN": {"on_each_member's_sign": {"agree": 2, "disagree": 0}, "on_each_pair's_order": {"agree": 0, "disagree": 0, "too_close_to_tell": 1}, "mean_difference": -0.0005, "mean_absolute_difference_as_percent_of_the_mean_size": 0.6, "mean_absolute_difference_in_changes_between_members_as_percent_of_their_mean_size": null}}}, {"quantity": "the holes' optical mass, in free electron masses", "methods_and_checks": ["Plane-wave PAW calculations in VASP 6.6.1 (our patched build) of ordered supercells with the undoped lattice, on r²SCAN's structures (with rVV10 in a layered host), with no spin–orbit coupling. Our own script unfolds their bands onto the host's. The masses missed our check against measured plasma energies: for 10 pairs of host and dopant, HSE06's median error was 32%, and the meta-GGAs' 19 to 34%. In HSE06, Mo in In₂O₃ got no mass, and counts as a miss. P in Ge was within 1%, Sn in In₂O₃ about 10% too light, C in GaAs 45% too heavy, and Nb in SrTiO₃ 65% too light. Two labs' masses for Al in ZnO themselves differ by a factor of 1.8. Between two shapes of cell, for 120 donors and acceptors in r²SCAN, the dopant's effect on the Fermi level differed by a median of 0.006 eV (2% of its depth), and for one in ten by over 0.04 eV (9%). Its effect on the mass differed by under 4% of the mass for nine in ten."], "members": [{"member": "Li", "r²SCAN": 0.602, "TASK": 0.609, "LAK": 0.606}, {"member": "Na", "r²SCAN": 0.625, "TASK": 0.633, "LAK": 0.626}], "agreement": {"margin": 0.05, "all methods": {"on_each_member's_sign": {"agree": 2, "disagree": 0}, "on_each_pair's_order": {"agree": 0, "disagree": 0, "too_close_to_tell": 1}}, "TASK against r²SCAN": {"on_each_member's_sign": {"agree": 2, "disagree": 0}, "on_each_pair's_order": {"agree": 0, "disagree": 0, "too_close_to_tell": 1}, "mean_difference": 0.0075, "mean_absolute_difference_as_percent_of_the_mean_size": 1.2, "mean_absolute_difference_in_changes_between_members_as_percent_of_their_mean_size": null}, "LAK against r²SCAN": {"on_each_member's_sign": {"agree": 2, "disagree": 0}, "on_each_pair's_order": {"agree": 0, "disagree": 0, "too_close_to_tell": 1}, "mean_difference": 0.0025, "mean_absolute_difference_as_percent_of_the_mean_size": 0.4, "mean_absolute_difference_in_changes_between_members_as_percent_of_their_mean_size": null}}}, {"quantity": "the holes' optical mass over that of the undoped host's rigid bands with as many, less one, in %", "methods_and_checks": ["Plane-wave PAW calculations in VASP 6.6.1 (our patched build) of ordered supercells with the undoped lattice, on r²SCAN's structures (with rVV10 in a layered host), with no spin–orbit coupling. Our own script unfolds their bands onto the host's. Between two shapes of cell, for 120 donors and acceptors in r²SCAN, the dopant's effect on the Fermi level differed by a median of 0.006 eV (2% of its depth), and for one in ten by over 0.04 eV (9%). Its effect on the mass differed by under 4% of the mass for nine in ten."], "members": [{"member": "Li", "r²SCAN": 3.0, "TASK": 3.0, "LAK": 3.0}, {"member": "Na", "r²SCAN": 7.0, "TASK": 7.0, "LAK": 6.0}], "agreement": {"margin": 8.0, "all methods": {"on_each_member's_sign": {"agree": 0, "disagree": 0, "too_close_to_tell": 2}, "on_each_pair's_order": {"agree": 0, "disagree": 0, "too_close_to_tell": 1}}, "TASK against r²SCAN": {"on_each_member's_sign": {"agree": 0, "disagree": 0, "too_close_to_tell": 2}, "on_each_pair's_order": {"agree": 0, "disagree": 0, "too_close_to_tell": 1}, "mean_difference": 0.0, "mean_absolute_difference_as_percent_of_the_mean_size": null, "mean_absolute_difference_in_changes_between_members_as_percent_of_their_mean_size": null}, "LAK against r²SCAN": {"on_each_member's_sign": {"agree": 0, "disagree": 0, "too_close_to_tell": 2}, "on_each_pair's_order": {"agree": 0, "disagree": 0, "too_close_to_tell": 1}, "mean_difference": -0.5, "mean_absolute_difference_as_percent_of_the_mean_size": null, "mean_absolute_difference_in_changes_between_members_as_percent_of_their_mean_size": null}}}, {"quantity": "the rise of the vertical absorption edge with holes, at the undoped lattice, in eV", "methods_and_checks": ["Plane-wave PAW calculations in VASP 6.6.1 (our patched build) of ordered supercells with the undoped lattice, on r²SCAN's structures (with rVV10 in a layered host), with no spin–orbit coupling. Our own script unfolds their bands onto the host's. None of these functionals has the carriers' dynamical screening, which narrows a real doped crystal's gap, and only the hybrid has part of their exchange. The rise of the absorption edge, or of the Fermi level over the valence edge, missed our check: for 10 donors in oxides and GaN, HSE06's was always above the measured one, by a median of 0.24 eV, or 82%, and the meta-GGAs' by 0.23 to 0.29 eV. It had the right order in 39 of the 41 pairs of one lab's samples that differ by over 0.05 eV."], "members": [{"member": "Li", "r²SCAN": 0.174, "TASK": 0.169, "LAK": 0.168}, {"member": "Na", "r²SCAN": 0.161, "TASK": 0.158, "LAK": 0.157}], "agreement": {"margin": 0.03, "all methods": {"on_each_member's_sign": {"agree": 2, "disagree": 0}, "on_each_pair's_order": {"agree": 0, "disagree": 0, "too_close_to_tell": 1}}, "TASK against r²SCAN": {"on_each_member's_sign": {"agree": 2, "disagree": 0}, "on_each_pair's_order": {"agree": 0, "disagree": 0, "too_close_to_tell": 1}, "mean_difference": -0.004, "mean_absolute_difference_as_percent_of_the_mean_size": 2.4, "mean_absolute_difference_in_changes_between_members_as_percent_of_their_mean_size": null}, "LAK against r²SCAN": {"on_each_member's_sign": {"agree": 2, "disagree": 0}, "on_each_pair's_order": {"agree": 0, "disagree": 0, "too_close_to_tell": 1}, "mean_difference": -0.005, "mean_absolute_difference_as_percent_of_the_mean_size": 3.0, "mean_absolute_difference_in_changes_between_members_as_percent_of_their_mean_size": null}}}, {"quantity": "the lattice's mean linear strain over the dopants' density, in Å³", "methods_and_checks": ["r²SCAN in VASP 6.6.1 (our patched build): the stress of an ordered supercell, relaxed at the undoped lattice, over the host's stiffness. Against measured lattices, for 17 dopants in Si, Ge, diamond, GaAs, GaSb and two oxides, the median error in the strain over the dopants' density was 0.25 Å³, or 9%, with every sign right, which passed our check. In those oxides, Nb's in SrTiO₃ was 1% too large, and Sn's in In₂O₃ 37% too small. It has no layered host."], "members": [{"member": "Li", "r²SCAN": -4.31}, {"member": "Na", "r²SCAN": 1.89}, {"member": "Al", "r²SCAN": 1.47}, {"member": "Cu", "note": "In TASK it has a moment. In r²SCAN, TASK and LAK its carriers are neither clearly free nor clearly bound. In r²SCAN, TASK and LAK a band edge isn't well defined.", "r²SCAN": -8.09}, {"member": "In", "note": "In TASK it has a moment. In TASK and LAK its carriers are neither clearly free nor clearly bound. In TASK a band edge isn't well defined.", "r²SCAN": 5.06}]}, {"quantity": "the scattering potential for holes, in eV Å³", "methods_and_checks": ["Plane-wave PAW calculations in VASP 6.6.1 (our patched build) of ordered supercells with the undoped lattice, on r²SCAN's structures (with rVV10 in a layered host), with no spin–orbit coupling. Our own script unfolds their bands onto the host's. The array folds host states near the valence edge onto each other, and the dopant's self-consistent potential mixes them. The scattering potential is the root-mean-square matrix element between those that first become nearly level, about 0.12 eV from the edge and 0.42 Å⁻¹ apart, times the cell's volume. Where a second band is nearly level at the same wavevector, the mean includes the element with it too, which may be zero by symmetry. In the Born approximation the rate of scattering between them goes as its square. It isn't a mobility, and says nothing of scattering between other states. It's left out where the dopant mixes them strongly with further levels. It hasn't been checked against measurements."], "members": [{"member": "Li", "r²SCAN": 27.0, "TASK": 27.0, "LAK": 26.0}, {"member": "Na", "r²SCAN": 35.0, "TASK": 32.0, "LAK": 34.0}], "agreement": {"margin": 10.0, "all methods": {"on_each_member's_sign": {"agree": 2, "disagree": 0}, "on_each_pair's_order": {"agree": 0, "disagree": 0, "too_close_to_tell": 1}}, "TASK against r²SCAN": {"on_each_member's_sign": {"agree": 2, "disagree": 0}, "on_each_pair's_order": {"agree": 0, "disagree": 0, "too_close_to_tell": 1}, "mean_difference": -1.5, "mean_absolute_difference_as_percent_of_the_mean_size": 4.8, "mean_absolute_difference_in_changes_between_members_as_percent_of_their_mean_size": null}, "LAK against r²SCAN": {"on_each_member's_sign": {"agree": 2, "disagree": 0}, "on_each_pair's_order": {"agree": 0, "disagree": 0, "too_close_to_tell": 1}, "mean_difference": -1.0, "mean_absolute_difference_as_percent_of_the_mean_size": 3.2, "mean_absolute_difference_in_changes_between_members_as_percent_of_their_mean_size": null}}}]}